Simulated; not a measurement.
{"title": "Selective deposition: H₂ [hydrogen] on what Mo(CO)₆ [hexacarbonylmolybdenum] leaves on amorphous TiO₂ with 4.1 OH per nm²", "notation": "A star marks what is bound to the surface. CO is carbonyl. Where an atom is called the face's, it may be the fragment's.", "series": [{"series": "Selective deposition: H₂ [hydrogen] on what Mo(CO)₆ [hexacarbonylmolybdenum] leaves on each surface", "what_changes": "the surface"}, {"series": "Selective deposition: H₂ [hydrogen] on what each precursor leaves on amorphous TiO₂ with 4.1 OH per nm²", "what_changes": "the precursor"}, {"series": "Selective deposition: each co-reactant on what Mo(CO)₆ [hexacarbonylmolybdenum] leaves on amorphous TiO₂ with 4.1 OH per nm²", "what_changes": "the co-reactant"}], "method": {"slab": "The slab is a free film of fixed area, which a learned potential quenched from the melt and r²SCAN+rVV10 relaxed. Its lower part is held, and its back is bare. r²SCAN+rVV10 chose the places of three split water molecules on top, and found none of the potential's annealed forms lower. It carries the product of the fastest first reaction that was found, Mo(CO)₆ → Mo(CO)₅* + CO. For this record DFT relaxed all but the 47 held atoms of the slab's 128 (MoTi₃₆C₅H₆O₈₀), in a periodic cell of 13.00 by 13.00 Å at 120° (1.46 nm²) that is 30 Å high.", "dft": "Plane-wave PAW DFT, with a cutoff of 540 eV (around which the plane waves fade out), the Γ point alone, Gaussian smearing of 0.01 eV and a dipole correction. Each gas is one molecule in a box, at the same cutoff. Structures were converged on r²SCAN+rVV10's own forces, to 0.03 eV/Å unless a doubt says otherwise, by our optimiser, in which a learned potential only chooses the next point. Each energy is then a single point with a search for lower electronic states, magnetic ones included. The values in HSE06-D3(BJ), optB88-vdW, rev-vdW-DF2 and ωB97M-V are such single points on r²SCAN+rVV10's structures, and not those methods' own minima or saddles.", "search_for_poses": "The bound state is the lowest unreacted one that the searches for reactions met, so only places near the reacting sites were tried.", "search_for_reactions": "The sorts of reaction were chosen by rule, from the molecule's groups and the face's sites. Each was searched with the potential PET-MAD (PET-MAD-S 1.6, learned from r²SCAN without spin), with D3(BJ) added, from many docked starts at a few sites of each kind, by climbing from half-made bonds and by driving them. A second search with a learned potential proposed further paths. DFT followed the likeliest paths of the likeliest sorts, going by their tops and by how firmly their products are held. A product is its own path's, and a lower one may lie at another site. A saddle has a negative curvature in DFT, and was followed down on both sides. No barrier was searched for between the gas, the bound state and a path's own start. A lower path, or another reaction altogether, may exist.", "warnings": "The optimiser's points go through the program's interface for dynamics, which can warn of a trajectory's energy whenever the search jumps to an unrelated structure. A real change of electronic state at a given structure shows against its single point, and is then listed as a doubt.", "states": "All of these are r²SCAN+rVV10's, unless a key names another method. An atom's number is its place in the cell, and a bonded neighbour is any atom within about 1.3 times the sum of the covalent radii, which at a saddle can be a mere contact. Energies count from the surface before the step, with any arriving gas far away. An imaginary wavenumber is from DFT's curvature along a direction that the optimiser's model gave, so its size is a lower limit. A slab's gap and edges are those of the whole thin slab at its k-points, surface states and underside included, so they aren't the material's own. Where a molecule has no bound empty level, its LUMO is a state of its box. The dipole is the whole cell's, and is positive where its positive end is on top. Lists of vibrations hold the other atoms still, and so can give a smaller imaginary one. Positions are those of the molecule and the atoms that hold it, with the vacuum along +z."}, "known_errors": ["This method's transition states missed our check against measurements: r²SCAN+rVV10 put 18 of 19, mostly of small molecules on silicon and metals, lower against the gas than experiments do, and was off by 0.38 eV on average (76% of their mean size, or 3.7 decades in a rate at 250 °C), and rev-vdW-DF2 by 0.30 eV (59%). A second check judged r²SCAN+rVV10's mean errors by pass marks that we fixed beforehand. Its measurements are mostly of small molecules, and its desorptions mostly of weakly bound ones, near 200 K. The 55 free-energy barriers to desorption from metals were 22% off, mostly too high, which passes, but is no better than guessing one value for all (rev-vdW-DF2 was 30% off, mostly too low, and misses). Without Au and Ag r²SCAN+rVV10's error is 32%, which would miss. The 31 on bare oxides and graphite were 18% off, which passes (rev-vdW-DF2 was 29% off, and misses). The 20 prefactors of desorption were 1.5 decades off, mostly too high, which only just passes, but is no better than guessing one value for all. The 16 free-energy barriers to a first reaction on metals were 26% off, mostly too low, which misses (rev-vdW-DF2 was 26% off, mostly too low, and misses). The 14 free-energy barriers to a layer's decomposition on metals were 51% off, mostly too high, which misses, and is no better than guessing one value for all (rev-vdW-DF2 was 50% off, and misses). The worst was four times too high, in a perfect layer that left its fragments no free site, and 3 more layers gave no value. The 10 chances that a precursor reacts at a collision were 4.2 decades off, too high in 8, which misses, and is no better than guessing one value for all (rev-vdW-DF2 was 4.0 decades off, too high in 8, and misses). About half of those references are our estimates from the dose that saturates a face, whereas the calculation is for its best site. The 12 chances that H₂ or CH₄ reacts at a collision with a metal were 1.6 decades off, too high in 12, which passes (rev-vdW-DF2 was 1.0 decades off, too high in 10, and passes). The 43 full layers' densities were 27% off, which misses. On metals the outcome was right for 42 of 43 molecules that react on heating, and 18 of 27 that leave whole, which misses. Another 5 of its slowest cases hadn't ended. No rate was checked for a precursor of Mo, Ru or Hf, on a native oxide, or for any precursor on a layer.", "In r²SCAN+rVV10, 39 bound states moved by 0.02 eV on average (1% of the binding), and by 0.2 eV at most. The tops of 34 fastest reactions moved by 0.11 eV (11% of the barrier): four were lower by 0.1 to 0.5 eV, and three were higher, the worst by 0.8 and 1.2 eV. Once a slower reaction's top fell by 0.5 eV, which made it the fastest. Both searches share their potentials and their rules for sites, so they can miss the same path.", "Outside the rates, energies are electronic ones, extrapolated to no smearing, with no zero-point, thermal or entropy terms and no spin–orbit coupling. They hold for this slab and coverage, and the slab's size wasn't varied for this case.", "The face is one ideal slab, without steps, defects or impurities other than any that its description names, and it carries one such molecule in each cell.", "These are calculated steps on ideal slabs, and no forecast of whether or where a film grows, even where the methods agree. A rule that we built on such steps called 22 of 50 published cases of selective deposition rightly (44%), where always saying “no selectivity” gets 25."], "doubts": ["Some of these results are doubtful; see the notes after them."], "binding": {"value": {"quantity": "adsorption energy, which is negative where it binds. With its sign turned it's the barrier to desorption, if none lies in the way of adsorption", "eV": {"r²SCAN+rVV10": -0.08, "HSE06-D3(BJ)": -0.09, "optB88-vdW": -0.09, "rev-vdW-DF2": -0.07, "ωB97M-V": -0.08}, "agreement": "The slab's 5 methods with dispersion agree on the sign, and span 0.02 eV, about a value near zero."}, "held_by": "no bond or hydrogen bond, going by distances", "shortest_distances_Å": {"its H to the face's Ti": 3.24}, "states": {"the surface alone": {"bonded_neighbours_Å": {"Ti67": "O38 1.77, O74 1.82, O24 1.84, O109 1.87"}, "bader_charges_e": {"Ti67": 2.27}, "gap_eV": {"r²SCAN+rVV10": 1.31, "HSE06-D3(BJ)": 2.12}, "band_edges_from_the_vacuum_eV": {"r²SCAN+rVV10": {"highest_filled": -6.08, "lowest_empty": -4.78}, "HSE06-D3(BJ)": {"highest_filled": -6.44, "lowest_empty": -4.32}}, "dipole_e_Å": 0.14}, "the free molecule": {"bonded_neighbours_Å": {"H129": "H130 0.74", "H130": "H129 0.74"}, "bader_charges_e": {"H129": 0.0, "H130": 0.0}, "homo_lumo_gap_eV": {"r²SCAN+rVV10": 10.91, "HSE06-D3(BJ)": 11.49}}, "the bound molecule": {"bonded_neighbours_Å": {"Ti67": "O38 1.78, O74 1.82, O24 1.84, O109 1.87", "H129": "H130 0.74", "H130": "H129 0.74"}, "bader_charges_e": {"Ti67": 2.27, "H129": 0.0, "H130": 0.01, "sum over the atoms from the gas": 0.0}, "gap_eV": {"r²SCAN+rVV10": 1.3, "HSE06-D3(BJ)": 2.11}, "dipole_e_Å": 0.14}}, "vibrations": {"method": "r²SCAN+rVV10, harmonic, with imaginary wavenumbers written as negative", "moving_atoms": "H2", "zero_point_energy_less_the_reactants_eV": 0.05, "wavenumbers_per_cm": [4385, 295, 246, 176, 84, 57]}, "positions_Å": "O24 6.71 8.14 15.69; O38 3.96 8.98 16.46; Ti67 5.01 7.59 16.12; O74 4.38 6.71 14.66; O109 5.06 6.41 17.57; H129 6.52 9.41 18.47; H130 5.81 9.63 18.51"}, "reactions": [{"sort": "displacement of the whole fragment from the face", "equation": "Mo(CO)₅* + H₂ → Mo(CO)₅(H₂), which leaves the face", "reacting_bonds": {"where_the_path's_search_began": "at the grafted Mo", "bonds_to_form": ["Mo118–H130"], "bonds_to_break": ["Mo118–O109"], "pairs_that_the_search_drew_together": ["Mo118–H129"], "bonds_free_to_break_or_stay": ["H129–H130"]}, "outcome": "One saddle was found on the path.", "values": [{"quantity": "barrier, from the bound molecule to the highest saddle", "eV": {"r²SCAN+rVV10": 0.74, "HSE06-D3(BJ)": 0.73, "optB88-vdW": 0.72, "rev-vdW-DF2": 0.7, "ωB97M-V": 0.72}, "agreement": "The slab's 5 methods with dispersion span 0.04 eV, or 5% of r²SCAN+rVV10's value."}, {"quantity": "energy of the highest saddle, from the reactants apart", "eV": {"r²SCAN+rVV10": 0.67, "HSE06-D3(BJ)": 0.63, "optB88-vdW": 0.63, "rev-vdW-DF2": 0.64, "ωB97M-V": 0.64}, "agreement": "The slab's 5 methods with dispersion agree on the sign, and span 0.04 eV, or 6% of r²SCAN+rVV10's value."}, {"quantity": "reaction energy with all the products on the surface, from the reactants apart", "eV": {"r²SCAN+rVV10": 0.17, "HSE06-D3(BJ)": 0.09, "optB88-vdW": 0.13, "rev-vdW-DF2": 0.13, "ωB97M-V": 0.04}, "agreement": "The slab's 5 methods with dispersion agree on the sign, and span 0.13 eV, or 76% of r²SCAN+rVV10's value."}, {"quantity": "reaction energy with the by-product in the gas, from the reactants apart", "eV": {"r²SCAN+rVV10": 0.88, "HSE06-D3(BJ)": 0.95, "optB88-vdW": 0.92, "rev-vdW-DF2": 0.69, "ωB97M-V": 0.75}, "agreement": "The slab's 5 methods with dispersion agree on the sign, and span 0.26 eV, or 30% of r²SCAN+rVV10's value."}, {"quantity": "desorption energy of the by-product, which includes the surface's relaxation afterwards, with no barrier searched for", "eV": {"r²SCAN+rVV10": 0.71, "HSE06-D3(BJ)": 0.85, "optB88-vdW": 0.8, "rev-vdW-DF2": 0.55, "ωB97M-V": 0.71}, "agreement": "The slab's 5 methods with dispersion agree on the sign, and span 0.30 eV, or 42% of r²SCAN+rVV10's value."}], "notes": ["HSE06-D3(BJ)'s values are less sure, since the program warned of the path's end and the leaving gas (dispersion reference change)."], "states": [{"state": "the path's start", "is": "a minimum", "energy_eV": -0.05, "lengths_Å": {"Mo118–H130": 3.75, "Mo118–O109": 2.28, "Mo118–H129": 4.27, "H129–H130": 0.74}, "bonded_neighbours_Å": {"O109": "H110 0.98, Ti67 1.87, Mo118 2.28", "Mo118": "C127 1.96, C125 1.98, C121 2.05, C123 2.06, C119 2.09, O109 2.28", "H129": "H130 0.74", "H130": "H129 0.74"}, "bader_charges_e": {"O109": -1.23, "Mo118": 1.48, "H129": 0.0, "H130": 0.0, "sum over the atoms from the gas": 0.0}, "gap_eV": {"r²SCAN+rVV10": 1.29, "HSE06-D3(BJ)": 2.1}, "dipole_e_Å": 0.13}, {"state": "the saddle", "is": "a saddle", "energy_eV": 0.67, "lengths_Å": {"Mo118–H130": 2.65, "Mo118–O109": 3.02, "Mo118–H129": 2.58, "H129–H130": 0.75}, "angles_deg": {"O109–Mo118–H130": 44, "H129–H130–Mo118": 77}, "imaginary_wavenumber_per_cm": 171, "bonded_neighbours_Å": {"O109": "H110 0.97, Ti67 1.84", "Mo118": "C127 1.93, C125 2.01, C123 2.05, C121 2.06, C119 2.07", "H129": "H130 0.75", "H130": "H129 0.75"}, "bader_charges_e": {"O109": -1.19, "Mo118": 1.42, "H129": -0.04, "H130": 0.05}, "gap_eV": {"r²SCAN+rVV10": 1.55, "HSE06-D3(BJ)": 2.37}, "dipole_e_Å": 0.36}, {"state": "the path's end", "is": "a minimum", "energy_eV": 0.17, "lengths_Å": {"Mo118–H130": 1.99, "Mo118–O109": 4.05, "Mo118–H129": 1.95, "H129–H130": 0.8}, "bonded_neighbours_Å": {"O109": "H110 0.97, Ti67 1.82", "Mo118": "H129 1.95, H130 1.99, C127 1.99, C125 2.03, C123 2.04, C119 2.06, C121 2.06", "H129": "H130 0.80, Mo118 1.95", "H130": "H129 0.80, Mo118 1.99"}, "bader_charges_e": {"O109": -1.16, "Mo118": 1.38, "H129": -0.05, "H130": 0.03}, "gap_eV": {"r²SCAN+rVV10": 1.96, "HSE06-D3(BJ)": 2.76}, "dipole_e_Å": 0.46}, {"state": "the surface after the step", "is": "a minimum", "bonded_neighbours_Å": {"O109": "H110 0.97, Ti67 1.80"}, "bader_charges_e": {"O109": -1.14}, "gap_eV": {"r²SCAN+rVV10": 3.22, "HSE06-D3(BJ)": 4.4}, "band_edges_from_the_vacuum_eV": {"r²SCAN+rVV10": {"highest_filled": -7.81, "lowest_empty": -4.6}, "HSE06-D3(BJ)": {"highest_filled": -8.55, "lowest_empty": -4.15}}, "dipole_e_Å": 0.3}, {"state": "the leaving gas", "is": "a molecule of MoC₅H₂O₅", "lengths_Å": {"Mo118–H130": 1.95, "Mo118–H129": 1.95, "H129–H130": 0.8}, "bonded_neighbours_Å": {"Mo118": "H130 1.95, H129 1.95, C127 1.99, C121 2.05, C123 2.05, C125 2.05, C119 2.05", "H129": "H130 0.80, Mo118 1.95", "H130": "H129 0.80, Mo118 1.95"}, "bader_charges_e": {"Mo118": 1.37, "H129": -0.02, "H130": -0.02}, "homo_lumo_gap_eV": {"r²SCAN+rVV10": 3.44, "HSE06-D3(BJ)": 4.19}}], "vibrations_at_its_top": {"method": "r²SCAN+rVV10, harmonic, with imaginary wavenumbers written as negative", "moving_atoms": "C5H3MoO6", "zero_point_energy_less_the_reactants_eV": 0.07, "wavenumbers_per_cm": [4231, 3613, 2132, 2056, 2026, 1990, 1943, 796, 642, 623, 612, 599, 569, 560, 558, 546, 534, 506, 481, 454, 419, 406, 386, 383, 371, 364, 343, 338, 215, 192, 163, 138, 117, 101, 95, 78, 78, 73, 59, 48, 42, 28, 22, 8, -198]}, "positions_Å": {"the saddle": "Ti67 4.99 7.57 16.12; Ti100 -0.30 8.21 15.35; O109 4.90 6.45 17.58; H110 5.36 5.62 17.35; Mo118 2.51 5.15 18.89; C119 3.12 4.08 20.55; O120 3.34 3.42 21.46; C121 3.39 3.72 17.70; O122 3.77 2.83 17.08; C123 1.46 6.42 20.10; O124 0.79 7.07 20.76; C125 1.63 6.06 17.33; O126 0.94 6.49 16.50; C127 0.95 4.02 18.87; O128 0.02 3.34 18.84; H129 4.12 6.61 20.29; H130 4.51 6.70 19.66", "the surface after the step": "Ti67 5.02 7.57 16.14; O109 5.00 6.54 17.62; H110 5.36 5.65 17.53"}}, {"sort": "displacement of the fragment's CO", "equation": "Mo(CO)₅* + H₂ → Mo(CO)₄(H₂)* + CO", "reacting_bonds": {"where_the_path's_search_began": "at the grafted Mo", "bonds_to_form": ["Mo118–H130"], "bonds_to_break": ["Mo118–C119"], "pairs_that_the_search_drew_together": ["Mo118–H129"], "bonds_free_to_break_or_stay": ["H129–H130"]}, "outcome": "One saddle was found on the path.", "values": [{"quantity": "barrier, from the bound molecule to the highest saddle", "eV": {"r²SCAN+rVV10": 1.18, "HSE06-D3(BJ)": 1.09, "optB88-vdW": 1.17, "rev-vdW-DF2": 1.2, "ωB97M-V": 0.97}, "agreement": "The slab's 5 methods with dispersion span 0.23 eV, or 19% of r²SCAN+rVV10's value."}, {"quantity": "energy of the highest saddle, from the reactants apart", "eV": {"r²SCAN+rVV10": 1.1, "HSE06-D3(BJ)": 1.0, "optB88-vdW": 1.08, "rev-vdW-DF2": 1.13, "ωB97M-V": 0.89}, "agreement": "The slab's 5 methods with dispersion agree on the sign, and span 0.24 eV, or 22% of r²SCAN+rVV10's value."}, {"quantity": "reaction energy with all the products on the surface, from the reactants apart", "eV": {"r²SCAN+rVV10": 0.73, "HSE06-D3(BJ)": 0.63, "optB88-vdW": 0.75, "rev-vdW-DF2": 0.8, "ωB97M-V": 0.46}, "agreement": "The slab's 5 methods with dispersion agree on the sign, and span 0.34 eV, or 47% of r²SCAN+rVV10's value."}, {"quantity": "reaction energy with the by-product in the gas, from the reactants apart", "eV": {"r²SCAN+rVV10": 0.92, "HSE06-D3(BJ)": 0.83, "optB88-vdW": 0.95, "rev-vdW-DF2": 0.94, "ωB97M-V": 0.64}, "agreement": "The slab's 5 methods with dispersion agree on the sign, and span 0.31 eV, or 34% of r²SCAN+rVV10's value."}, {"quantity": "desorption energy of the by-product, which includes the surface's relaxation afterwards, with no barrier searched for", "eV": {"r²SCAN+rVV10": 0.19, "HSE06-D3(BJ)": 0.2, "optB88-vdW": 0.2, "rev-vdW-DF2": 0.14, "ωB97M-V": 0.19}, "agreement": "The slab's 5 methods with dispersion agree on the sign, and span 0.06 eV, or 32% of r²SCAN+rVV10's value."}], "notes": ["HSE06-D3(BJ)'s values are less sure, since the program warned of the path's end and the surface after the step (dispersion reference change)."], "states": [{"state": "the saddle", "is": "a saddle", "energy_eV": 1.1, "lengths_Å": {"Mo118–H130": 3.03, "Mo118–C119": 3.32, "Mo118–H129": 3.22, "H129–H130": 0.74}, "angles_deg": {"C119–Mo118–H130": 65, "H129–H130–Mo118": 98}, "imaginary_wavenumber_per_cm": 98, "bonded_neighbours_Å": {"Mo118": "C125 1.87, C127 1.96, C121 2.04, C123 2.05, O109 2.21", "C119": "O120 1.13", "H129": "H130 0.74", "H130": "H129 0.74"}, "bader_charges_e": {"Mo118": 1.45, "C119": 1.18, "H129": 0.0, "H130": 0.0}, "gap_eV": {"r²SCAN+rVV10": 1.38, "HSE06-D3(BJ)": 2.23}, "dipole_e_Å": 0.37}, {"state": "the path's end", "is": "a minimum", "energy_eV": 0.73, "lengths_Å": {"Mo118–H130": 2.04, "Mo118–C119": 3.96, "Mo118–H129": 2.04, "H129–H130": 0.78}, "bonded_neighbours_Å": {"Mo118": "C125 1.91, C127 1.96, C121 2.05, C123 2.05, H130 2.04, H129 2.04, O109 2.26", "C119": "O120 1.12", "H129": "H130 0.78, Mo118 2.04", "H130": "H129 0.78, Mo118 2.04"}, "bader_charges_e": {"Mo118": 1.42, "C119": 1.2, "H129": -0.01, "H130": 0.0}, "gap_eV": {"r²SCAN+rVV10": 1.4, "HSE06-D3(BJ)": 2.25}, "dipole_e_Å": 0.52}, {"state": "the surface after the step", "is": "a minimum", "lengths_Å": {"Mo118–H130": 2.05, "Mo118–H129": 2.06, "H129–H130": 0.78}, "bonded_neighbours_Å": {"Mo118": "C125 1.91, C127 1.96, C123 2.05, C121 2.05, H130 2.05, H129 2.06, O109 2.26", "H129": "H130 0.78, Mo118 2.06", "H130": "H129 0.78, Mo118 2.05"}, "bader_charges_e": {"Mo118": 1.42, "H129": -0.01, "H130": 0.0}, "gap_eV": {"r²SCAN+rVV10": 1.34, "HSE06-D3(BJ)": 2.19}, "band_edges_from_the_vacuum_eV": {"r²SCAN+rVV10": {"highest_filled": -5.77, "lowest_empty": -4.42}, "HSE06-D3(BJ)": {"highest_filled": -6.16, "lowest_empty": -3.97}}, "dipole_e_Å": 0.42}]}], "rates": {"about": "Rates are by transition-state theory, from each named method's energies on r²SCAN+rVV10's structures, with a value for each temperature. The spread is the range of the methods' logarithms. rev-vdW-DF2 and optB88-vdW are close kin, so their agreement shows little. Gases are ideal, with their translation, rigid rotation, symmetry number and spin. Calculated vibrations are r²SCAN+rVV10's harmonic ones, of the whole molecule and of the surface's light atoms that it engages. A small imaginary one counts as real, and any under 50 cm⁻¹ is raised to that. Every site is taken to cover 0.2 nm², to match the calculated one, to ignore its neighbours and to trap each molecule that strikes it while it's empty. Desorption follows from that by detailed balance. “At once” marks a constant over kT/h, about 10¹³ s⁻¹, where this theory fails and no spread is given. A reaction's rate is how fast an unreacted site is converted for good, if that were its only reaction. A product can fall back until its by-product leaves, or until a further step uses it up, which is assumed to take a second. Only the time that a site spends unreacted is counted, so a rate can exceed that step's. The rate includes the wait for a molecule, so it can't exceed the collisions, and methods that all reach that limit may still differ on the barrier. Tunnelling, other conformers and a weakly bound molecule's free gliding are left out, so the spread isn't the whole error. These are single steps on an ideal face, and not rates of growth.", "celsius": [150, 250, 350, 450], "gas_pressure_Pa": 10, "log10_collisions_with_a_site_per_second": [5.3, 5.2, 5.2, 5.1], "the_whole_molecule": {"vibrations": "calculated", "entropy_of_adsorption_J_per_mol_K_at_250_C_and_1_bar": -66, "desorption": {"log10_prefactor_per_second_at_250_C": 12.4, "log10_rate_constant_per_second": {"r²SCAN+rVV10": [12.6, 12.6, 12.6, 12.5], "rev-vdW-DF2": [12.7, 12.7, 12.6, 12.6], "optB88-vdW": [12.5, 12.5, 12.5, 12.4], "HSE06-D3(BJ)": [12.4, 12.4, 12.4, 12.4], "ωB97M-V": [12.5, 12.5, 12.5, 12.5], "spread": [0.3, 0.3, 0.2, 0.2]}}, "log10_share_of_sites_taken_if_it_did_not_react": {"r²SCAN+rVV10": [-7.4, -7.4, -7.4, -7.4], "rev-vdW-DF2": [-7.5, -7.5, -7.5, -7.5], "optB88-vdW": [-7.2, -7.3, -7.3, -7.3], "HSE06-D3(BJ)": [-7.2, -7.2, -7.3, -7.3], "ωB97M-V": [-7.3, -7.3, -7.3, -7.3], "spread": [0.3, 0.3, 0.2, 0.2]}}, "reactions": [{"equation": "Mo(CO)₅* + H₂ → Mo(CO)₅(H₂), which leaves the face", "vibrations": "calculated", "over_its_transition_state_from_the_bound_molecule": {"log10_prefactor_per_second_at_250_C": 11.4, "arrhenius_activation_energy_eV_at_250_C": {"r²SCAN+rVV10": 0.75, "rev-vdW-DF2": 0.7, "optB88-vdW": 0.72, "HSE06-D3(BJ)": 0.73, "ωB97M-V": 0.72}, "log10_rate_constant_per_second": {"r²SCAN+rVV10": [2.5, 4.2, 5.4, 6.2], "rev-vdW-DF2": [3.0, 4.6, 5.7, 6.5], "optB88-vdW": [2.8, 4.5, 5.6, 6.4], "HSE06-D3(BJ)": [2.7, 4.4, 5.5, 6.3], "ωB97M-V": [2.8, 4.5, 5.6, 6.4], "spread": [0.5, 0.4, 0.3, 0.3]}}, "log10_reverse_rate_constant_per_second": {"r²SCAN+rVV10": [7.5, 8.6, 9.4, 9.9], "rev-vdW-DF2": [7.4, 8.5, 9.3, 9.9], "optB88-vdW": [7.4, 8.5, 9.3, 9.9], "HSE06-D3(BJ)": [7.0, 8.2, 9.0, 9.6], "ωB97M-V": [6.3, 7.6, 8.5, 9.2], "spread": [1.2, 1.0, 0.9, 0.7]}, "desorption_of_its_by_product": {"log10_prefactor_per_second_at_250_C": 18.0, "arrhenius_activation_energy_eV_at_250_C": {"r²SCAN+rVV10": 0.59, "optB88-vdW": 0.68, "HSE06-D3(BJ)": 0.74, "ωB97M-V": 0.6}, "log10_rate_constant_per_second": {"r²SCAN+rVV10": [10.9, 12.3, "at once", "at once"], "rev-vdW-DF2": [12.7, "at once", "at once", "at once"], "optB88-vdW": [9.8, 11.4, 12.5, "at once"], "HSE06-D3(BJ)": [9.2, 10.9, 12.0, 12.8], "ωB97M-V": [10.9, 12.3, "at once", "at once"], "spread": [3.5, null, null, null]}}, "log10_chance_that_a_colliding_molecule_reacts_before_it_leaves": {"r²SCAN+rVV10": [-10.1, -8.4, -7.2, -6.3], "rev-vdW-DF2": [-9.7, -8.1, -6.9, -6.1], "optB88-vdW": [-9.7, -8.0, -6.9, -6.0], "HSE06-D3(BJ)": [-9.7, -8.0, -6.9, -6.1], "ωB97M-V": [-9.7, -8.1, -6.9, -6.1], "spread": [0.4, 0.4, 0.3, 0.3]}, "log10_rate_per_site_per_second_if_it_were_the_only_reaction": {"r²SCAN+rVV10": [-4.8, -3.2, -2.0, -1.2], "rev-vdW-DF2": [-4.5, -2.9, -1.8, -0.9], "optB88-vdW": [-4.4, -2.8, -1.7, -0.9], "HSE06-D3(BJ)": [-4.4, -2.8, -1.7, -0.9], "ωB97M-V": [-4.5, -2.9, -1.8, -0.9], "spread": [0.4, 0.4, 0.3, 0.3]}}, {"equation": "Mo(CO)₅* + H₂ → Mo(CO)₄(H₂)* + CO", "vibrations": "calculated", "over_its_transition_state_from_the_bound_molecule": {"log10_prefactor_per_second_at_250_C": 14.1, "log10_rate_constant_per_second": {"r²SCAN+rVV10": [0.2, 2.8, 4.6, 5.9], "rev-vdW-DF2": [-0.1, 2.6, 4.5, 5.8], "optB88-vdW": [0.3, 3.0, 4.7, 6.0], "HSE06-D3(BJ)": [1.2, 3.6, 5.3, 6.5], "ωB97M-V": [2.6, 4.8, 6.3, 7.4], "spread": [2.7, 2.2, 1.8, 1.6]}}, "log10_rate_per_site_per_second_if_it_were_the_only_reaction": {"r²SCAN+rVV10": [-7.2, -4.6, -2.8, -1.5], "rev-vdW-DF2": [-7.6, -4.9, -3.0, -1.7], "optB88-vdW": [-6.9, -4.3, -2.6, -1.4], "HSE06-D3(BJ)": [-6.0, -3.6, -2.0, -0.8], "ωB97M-V": [-4.7, -2.5, -1.0, 0.0], "spread": [2.9, 2.4, 2.0, 1.7]}}]}, "notes_on_the_results": {"doubts": ["This is one patch of 1.5 nm² of one glass, whose sites differ from each other and from other patches'. It has a hollow about 5 Å deep. In r²SCAN+rVV10 its three water molecules gain 1.35, 1.05 and 0.44 eV in turn, so the last is too weakly bound to stay even in moist air, and the second would probably desorb in a hot, dry reactor.", "The fragment is taken as given. By r²SCAN+rVV10 at 250 °C and 10 Pa it forms at 10^-6.3 s⁻¹ for each site.", "D3's coefficients for Mo switch near these structures, by a step of about 0.08 eV for each such atom, so HSE06-D3(BJ)'s values are less sure."]}, "run_times": ["r²SCAN+rVV10 relaxation, with the learned potential PET-MAD choosing the steps, 9 runs (117 to 130 atoms): 94 to 326 s each on 16 vCPUs (AMD EPYC, Intel Xeon).", "r²SCAN+rVV10 single point, with a search for lower electronic states, 15 runs (117 to 130 atoms): 100 to 502 s each on 16 vCPUs (AMD EPYC, Intel Xeon).", "r²SCAN+rVV10 relaxation of a molecule in the DFT code, with the learned potential PET-MAD choosing the steps, 3 runs (2 to 13 atoms): 13 to 240 s each on 8 vCPUs (AMD EPYC, Intel Xeon).", "r²SCAN+rVV10 single point of a molecule in the DFT code, with a search for lower electronic states, 3 runs (2 to 13 atoms): 15 to 100 s each on 8 vCPUs (AMD EPYC, Intel Xeon).", "search for the step's paths with the learned potential PET-MAD and D3(BJ), 2 runs (130 atoms): 2,327 to 8,629 s each on 16 vCPUs (AMD EPYC).", "first guesses at the step's saddles with the learned potential PET-MAD and D3(BJ), 2 runs (130 atoms): 473 to 612 s each on 16 vCPUs (AMD EPYC).", "searches for saddles and their ends with a learned potential, and not DFT, 6 runs (130 atoms): 38 to 413 s each on one shared H100.", "turning groups about their bonds, with no energies, 2 runs: 3 s each on 4 vCPUs (AMD EPYC, Intel Xeon).", "checks of the proposed structures with the learned potential PET-MAD and D3(BJ), 2 runs (130 atoms): 258 to 324 s each on 8 vCPUs (AMD EPYC, Intel Xeon).", "r²SCAN+rVV10 search for saddles and their ends in the DFT code, with the learned potential PET-MAD choosing the steps (130 atoms): 1,844 s on 16 vCPUs (AMD EPYC).", "anneals by molecular dynamics, and relaxations with a learned potential, and not DFT, 2 runs (117 to 128 atoms): 71 s each on one shared H100.", "rev-vdW-DF2 single point of a molecule in the DFT code, with a search for lower electronic states, 3 runs (2 to 13 atoms): 10 to 57 s each on 8 vCPUs (AMD EPYC, Intel Xeon).", "optB88-vdW single point of a molecule in the DFT code, with a search for lower electronic states, 3 runs (2 to 13 atoms): 10 to 59 s each on 8 vCPUs (AMD EPYC, Intel Xeon).", "HSE06-D3(BJ) single point of a molecule in the DFT code, with a search for lower electronic states, 2 runs (2 atoms): 9 to 11 s each on 8 vCPUs (AMD EPYC).", "ωB97M-V single point of a molecule in the DFT code, with a search for lower electronic states, 2 runs (2 atoms): 25 to 26 s each on 8 vCPUs (AMD EPYC).", "rev-vdW-DF2 single point, with a search for lower electronic states (128 atoms): 71 s on 16 vCPUs (AMD EPYC).", "optB88-vdW single point, with a search for lower electronic states (128 atoms): 78 s on 16 vCPUs (AMD EPYC).", "HSE06-D3(BJ) single point, with a search for lower electronic states (128 atoms): 22 s on one H100.", "ωB97M-V single point, with a search for lower electronic states (128 atoms): 64 s on one H100.", "rev-vdW-DF2 single points on 4 structures in the DFT code, with a search for lower electronic states, 2 runs (130 atoms): 282 to 540 s each on 16 vCPUs (AMD EPYC, Intel Xeon).", "optB88-vdW single points on 4 structures in the DFT code, with a search for lower electronic states, 2 runs (130 atoms): 256 to 728 s each on 16 vCPUs (AMD EPYC, Intel Xeon).", "HSE06-D3(BJ) single points on 4 structures in the DFT code, with a search for lower electronic states (130 atoms): 89 s on one H100.", "ωB97M-V single points on 4 structures in the DFT code, with a search for lower electronic states (130 atoms): 263 s on one H100.", "r²SCAN+rVV10 search for saddles and their ends in the DFT code, with the learned potential PET-MAD choosing the steps (130 atoms): 1,569 s on 32 vCPUs (AMD EPYC).", "HSE06-D3(BJ) single point of a molecule in the DFT code, with a search for lower electronic states (13 atoms): 35 s on 16 vCPUs (AMD EPYC).", "ωB97M-V single point of a molecule in the DFT code, with a search for lower electronic states (13 atoms): 172 s on 16 vCPUs (AMD EPYC).", "HSE06-D3(BJ) single points on 4 structures in the DFT code, with a search for lower electronic states (130 atoms): 3,318 s on 16 vCPUs (Intel Xeon).", "ωB97M-V single points on 4 structures in the DFT code, with a search for lower electronic states (130 atoms): 14,609 s on 16 vCPUs (Intel Xeon).", "r²SCAN+rVV10 force constants by finite differences in the DFT code, 12 runs (117 to 130 atoms): 153 to 2,810 s each on 16 vCPUs (AMD EPYC, Intel Xeon).", "r²SCAN+rVV10 force constants by finite differences in the DFT code, 3 runs (2 to 13 atoms): 25 to 1,392 s each on 8 vCPUs (AMD EPYC, Intel Xeon)."]}